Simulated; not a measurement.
{"formula": "Zn2Sn2Sb3As", "space_group": "C2", "property": "surface energy and band edges", "of": {"face": "(1 1 0)", "terminations": ["Sb, with Sn at 0.91 Å beneath it as cut", "Zn, with Sb at 0.58 Å beneath it as cut"]}, "method": {"name": "r²SCAN+rVV10 on a slab", "program": "dft"}, "notes": ["The cut breaks 7.0 Zn–Sb (2.62 to 2.65 Å) and 2.3 Sn–Sb (2.81 Å) bonds per nm², for the two new faces together.", "The slab's two sides differ, so its energy and stress are their means, and any pair of numbers is in the order of the terminations.", "The slab is bare and stoichiometric. A learned potential (PET-OMat) chose its cut.", "The values leave out spin–orbit coupling.", "The remaining notes are on the crystal's structure and ground state.", "With spin–orbit coupling a gap in r²SCAN+rVV10 is usually too narrow, so it needn't be nearer the real one than the gap without."], "caution": "Some of these results are doubtful; see the notes after them.", "values": {"mean_surface_energy_J_per_m2": null, "ionisation_energy_eV": null, "electron_affinity_eV": null}, "structure": {"cell": {"a": 13.814, "b": 6.173, "c": 6.169, "beta": 116.41}, "sites": [["Zn", "4c", 0.1188, 0, 0.8542], ["Sn", "4c", 0.1221, 0.5256, 0.3826], ["Sb", "2a", 0, 0.2395, 0], ["Sb", "4c", 0.2496, 0.2633, 0.7794], ["As", "2b", 0, 0.7847, 0.5]], "relaxed_in": "r²SCAN+rVV10", "starting_structure": "a calculated one from the Open Quantum Materials Database", "slab": {"atoms": 32, "thickness_A": 22.1, "surface_cell": {"a": 6.17, "b": 7.57, "gamma": 114.0}}}, "ground_state": {"method": "r²SCAN+rVV10", "program": "dft", "energy_above_hull_meV_per_atom": 11, "magnetic_order": "none"}, "notes_on_the_results": {"notes": ["As cut, the slab seems to have an electric field inside, from a polar cut or from charge that passes between its sides, and it wasn't relaxed. Another termination of this face needn't have one. Such a field tilts a slab's levels, and makes its energy depend on its thickness. So its figures are unreliable, and none is given as a value.", "The remaining notes are on the crystal's structure and ground state.", "In r²SCAN+rVV10, a gap as narrow as this crystal's is often half the real one, or less."], "on_the_method": {"known_error": "None applies, since it gives no value."}}, "run_times": {"this_property": ["The learned potential PET-OMat, first guess at the structure, which DFT may not use (8 atoms): 8 s on 4 vCPUs (AMD EPYC).", "The learned potential PET-OMat, screening and relaxations of candidate slabs, 4 runs (at most 128 atoms): from 42 s (1 face) to 3.1 min (15 faces) on 16 vCPUs, summing to 6.2 min.", "r²SCAN+rVV10 single point, 34 runs: from 15 s (16 atoms, 90 k-points) to 4.7 min (64 atoms, 36 k-points, cell with vacuum) on 16 vCPUs (AMD EPYC), summing to 46 min.", "r²SCAN+rVV10 single point, 4 runs (8 atoms): from 25 s (140 k-points) to 32 s (160 k-points) on 4 vCPUs (AMD EPYC), summing to 1.8 min.", "r²SCAN+rVV10 relaxation in a fixed cell, 13 runs (cell with vacuum): from 36 s (24 atoms, 12 k-points, 6 steps) to 5.5 min (64 atoms, 18 k-points, 8 steps) on 16 vCPUs (AMD EPYC), summing to 24 min.", "HSE06 single point with band energies, 2 runs (8 atoms, 75 k-points): 42 s (bands at 5 k-points) and 48 s (bands at 3 k-points) on 16 vCPUs (AMD EPYC).", "r²SCAN+rVV10 single point with band energies (8 atoms, 75 k-points, bands at 1 k-point): 12 s on 4 vCPUs (AMD EPYC).", "r²SCAN+rVV10 single point with band energies, 2 runs (64 atoms, 15 k-points, bands at 14 k-points, cell with vacuum): 2.5 to 3.0 min each on 16 vCPUs (AMD EPYC).", "HSE06 single point, 5 runs (cell with vacuum): from 1.7 min (24 atoms, 12 k-points) to 10 min (48 atoms, 8 k-points) on 16 vCPUs (AMD EPYC), summing to 23 min.", "Together these used 28 vCPU-hours.", "These runs were for 8 cuts of its faces together."]}}